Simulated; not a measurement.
{"material": "amorphous SiO₂/largely crystalline HfO₂ with an oxide layer of 75% Na and 25% Ga", "family": "dipole layers between amorphous silica and largely crystalline hafnia", "design": {"dopant": "Ga", "codopant": "Na", "share": 75}, "added_cations_1e14_per_cm2": {"Ga": 1.81, "Na": 5.44}, "method": "Learned potentials made this structure. NEP89 quenched the two films, and PET-MAD relaxed them, and then, with every mass set to 25 u, melted the middle of the stack at 5000 K, held it at 3200 K for 4.5 ps, cooled it to 1400 K in 9 ps and then to 100 K, and relaxed it. r²SCAN at 500 eV (PAW, Γ point, dipole correction) then relaxed it for up to 12 steps, towards 0.12 eV/Å. Atoms tagged 0 stayed where the potentials put them, and those tagged 2 moved as one body. The undoped stacks' and crystalline oxides' values were calculated beforehand in the DFT code, with the same PAW files. A threshold shift is the vacuum step of a blank, which is the same stack with a layer of HfO₂, less this stack's.", "check_against_measurements": "This method missed its check: for six elements, differences between mean shifts were 0.32 V off, where 0.25 was allowed and predicting no change gives 0.44. That supports a large change's direction, and not its size. The other quantities are unchecked. No measured shift was compared for Ga. No measured shift was compared for Na.", "limits": "There is no silicon channel, gate metal or fixed charge, and the layer was put at the interface by hand. The potentials have no explicit long-range electrostatics. PET-MAD's energies favour large dipoles more than r²SCAN's do, so it probably exaggerates differences between layers. The slab's free faces can set its gap. The melt's height is fixed by an assumed volume for each oxide, which the added thickness mostly repeats.", "note": "This is one small glass. Its step scatters from glass to glass by 0.6 to 1.2 V, depending on the layer, so only the mean of many is a prediction. A state's shares are as the DFT code divides it among the atoms, and another division would give other shares.", "zero_of_the_shifts": "The blank only adds HfO₂ to HfO₂, which should shift nothing, yet its vacuum step lies 0.26 ± 0.05 V from that of the stack with no layer, for an unknown cause. So the zero of these shifts is unsure by about that much, and those from the blank were mostly more negative than the measured ones.", "threshold_shift_of_all_cells_V": {"mean": -1.174, "standard_error": 0.081, "cells": 125, "mean_from_the_stack_with_no_layer": -0.91}, "r2SCAN": {"vacuum_step_hafnia_less_silica_eV": 0.764, "slab_gap_eV": 3.085, "highest_filled_state_shares": {"O": 0.96, "Si": 0.0, "Hf": 0.04, "Na": 0.0, "Ga": 0.0}, "lowest_empty_state_shares": {"O": 0.58, "Si": 0.3, "Hf": 0.01, "Na": 0.1, "Ga": 0.01}, "threshold_shift_V": -1.531, "largest_force_left_eV_per_angstrom": 0.075, "dopants": {"Ga": {"effective_coordination_number": 3.85, "oxygen_bond_angstrom": 1.835, "share_of_its_oxygens_on_Si": 0.38, "share_of_its_oxygens_on_Hf": 0.62}, "Na": {"effective_coordination_number": 3.56, "oxygen_bond_angstrom": 2.329, "share_of_its_oxygens_on_Si": 0.61, "share_of_its_oxygens_on_Hf": 0.5}}, "Si_O_Si_bridges": 41, "oxygens_on_one_Si": 13, "O_O_bonds": 0}, "structure_from_the_learned_potentials": {"cell_angstrom": [10.5, 10.5, 28.0], "elements": "O Si Si O O Si Si O O Si O O O O O O Si Si O O O O O Si O O O O O Si O O Si Si Si O O O O O Si O Si O O Si O Si O O O O O O Si Si Si O Si O Si O O O O O Si Si Si O O O O O Hf O O O O O Hf O Hf O Hf O O O O Hf O O O O O Hf O Hf Hf O Hf O O Hf Hf O O O O Hf O O Hf O O Hf Hf O Hf Hf O Hf Hf O O O Hf O O O O Hf O Hf O O Hf Hf O O O O O O Na Na O O Ga Na O Ga Na O Na O O Na", "tags": "10001001011011011111001100001111101001110010110010011001110010110010011122221221212122121122222112222121121211221221121211111121211221122211111111111111111111", "positions_angstrom": [[2.356, 4.151, 10.35], [0.858, 0.258, 6.42], [0.683, 7.931, 6.072], [0.767, 7.976, 7.702], [5.619, 2.377, 13.792], [5.648, 7.048, 6.327], [1.409, 3.101, 6.485], [3.348, 7.361, 15.839], [6.904, 7.275, 5.274], [1.561, 1.658, 12.153], [10.005, 8.769, 12.589], [8.52, 2.298, 7.948], [9.313, 2.288, 15.076], [6.016, 10.193, 12.025], [2.857, 6.079, 7.792], [1.129, 0.175, 12.635], [1.465, 5.261, 11.156], [4.116, 3.539, 16.408], [6.246, 6.726, 10.242], [2.394, 8.592, 9.316], [10.346, 3.455, 6.227], [1.143, 9.414, 5.538], [3.099, 2.033, 12.458], [9.358, 9.134, 11.18], [4.306, 6.373, 5.671], [8.108, 4.556, 6.726], [7.948, 8.412, 7.359], [8.141, 2.042, 5.474], [8.46, 7.873, 10.814], [7.712, 2.619, 9.317], [8.003, 5.383, 11.544], [1.22, 6.41, 9.965], [4.988, 5.901, 10.74], [8.178, 8.204, 5.738], [6.827, 0.01, 10.694], [1.36, 10.481, 7.943], [1.685, 6.778, 5.544], [1.293, 1.811, 10.552], [6.347, 9.557, 9.37], [2.148, 5.877, 12.434], [8.206, 0.493, 6.028], [6.148, 6.028, 7.475], [9.022, 4.112, 11.552], [6.993, 0.261, 7.123], [10.472, 4.729, 11.426], [0.414, 9.628, 13.69], [1.627, 2.932, 8.072], [8.802, 3.104, 6.551], [10.419, 9.359, 9.981], [5.395, 8.51, 7.056], [6.852, 3.969, 8.977], [8.821, 3.048, 10.377], [3.793, 6.725, 10.131], [9.749, 0.4, 6.542], [2.838, 5.842, 6.198], [2.313, 2.702, 9.561], [7.844, 6.496, 10.404], [5.596, 2.873, 16.769], [6.639, 9.308, 7.791], [1.596, 1.596, 5.852], [10.011, 3.226, 13.97], [2.412, 4.269, 5.912], [8.413, 10.419, 11.042], [6.725, 1.518, 9.998], [9.667, 7.594, 5.549], [8.064, 9.692, 5.033], [2.502, 6.928, 9.151], [0.899, 9.18, 8.793], [7.376, 5.182, 8.043], [8.398, 6.038, 8.954], [8.733, 3.382, 12.94], [3.721, 2.025, 9.434], [4.657, 6.53, 21.155], [4.326, 8.279, 22.966], [3.178, 10.029, 22.54], [7.135, 4.78, 22.92], [3.249, 3.693, 17.765], [9.58, 8.282, 22.964], [7.178, 10.033, 20.961], [9.931, 10.132, 14.826], [0.514, 1.28, 21.434], [10.398, 4.6, 14.678], [5.771, 4.779, 21.442], [0.646, 4.889, 19.347], [3.181, 3.029, 22.538], [1.883, 4.785, 22.916], [3.258, 2.524, 15.444], [7.184, 6.524, 20.959], [5.712, 1.239, 19.214], [8.502, 9.996, 19.172], [4.654, 3.03, 21.147], [4.652, 10.032, 21.156], [9.905, 6.533, 21.151], [1.882, 1.28, 22.906], [9.579, 4.785, 22.967], [1.499, 10.019, 18.606], [1.612, 8.673, 14.174], [8.434, 6.53, 22.544], [5.769, 1.282, 21.445], [9.577, 1.275, 22.962], [8.432, 3.031, 22.549], [0.308, 3.15, 17.248], [1.929, 3.034, 20.954], [1.568, 3.224, 18.701], [6.931, 6.467, 18.744], [7.184, 3.03, 20.962], [7.273, 0.532, 15.005], [9.905, 3.034, 21.158], [1.066, 1.344, 19.311], [8.938, 0.593, 16.291], [9.898, 10.03, 21.145], [7.138, 8.279, 22.912], [6.96, 2.746, 15.228], [1.929, 10.027, 20.953], [1.933, 6.529, 20.954], [6.992, 2.745, 18.811], [9.417, 4.374, 16.549], [4.323, 1.284, 22.966], [5.368, 9.94, 18.208], [3.181, 6.529, 22.542], [4.434, 4.866, 15.486], [5.915, 9.765, 14.224], [10.16, 6.583, 18.673], [8.549, 7.812, 18.91], [10.4, 6.193, 16.796], [1.686, 10.103, 16.626], [0.52, 4.784, 21.439], [9.96, 10.274, 17.834], [1.885, 8.282, 22.911], [6.252, 6.717, 16.968], [0.669, 8.283, 19.286], [8.432, 10.029, 22.542], [7.135, 1.284, 22.921], [3.056, 9.26, 15.62], [5.909, 8.331, 19.277], [4.325, 4.775, 22.961], [0.518, 8.283, 21.436], [5.767, 8.281, 21.442], [8.061, 2.463, 17.079], [3.461, 9.811, 18.455], [6.112, 4.649, 19.296], [8.411, 1.432, 19.442], [7.408, 10.198, 17.528], [5.919, 7.79, 14.322], [3.816, 10.465, 8.819], [4.98, 2.522, 11.275], [8.545, 5.183, 18.305], [5.048, 9.724, 16.178], [5.014, 6.644, 15.693], [3.531, 4.411, 13.419], [0.718, 2.647, 13.098], [3.962, 1.666, 14.028], [7.846, 6.441, 14.251], [7.71, 4.543, 15.357], [1.384, 6.335, 14.956], [3.962, 10.301, 13.995], [5.016, 4.728, 11.7], [2.458, 8.092, 12.148]]}, "structure_after_r2SCAN": {"cell_angstrom": [10.5, 10.5, 28.0], "elements": "O Si Si O O Si Si O O Si O O O O O O Si Si O O O O O Si O O O O O Si O O Si Si Si O O O O O Si O Si O O Si O Si O O O O O O Si Si Si O Si O Si O O O O O Si Si Si O O O O O Hf O O O O O Hf O Hf O Hf O O O O Hf O O O O O Hf O Hf Hf O Hf O O Hf Hf O O O O Hf O O Hf O O Hf Hf O Hf Hf O Hf Hf O O O Hf O O O O Hf O Hf O O Hf Hf O O O O O O Na Na O O Ga Na O Ga Na O Na O O Na", "tags": "10001001011011011111001100001111101001110010110010011001110010110010011122221221212122121122222112222121121211221221121211111121211221122211111111111111111111", "positions_angstrom": [[2.286, 4.068, 10.401], [0.858, 0.258, 6.42], [0.683, 7.931, 6.072], [0.767, 7.976, 7.702], [5.759, 2.187, 13.67], [5.648, 7.048, 6.327], [1.409, 3.101, 6.485], [3.491, 7.374, 15.777], [6.904, 7.275, 5.274], [1.679, 1.524, 12.063], [10.171, 8.651, 12.556], [8.52, 2.298, 7.948], [9.541, 2.133, 14.974], [5.973, 10.179, 11.958], [2.857, 6.079, 7.792], [1.217, 0.093, 12.642], [1.497, 5.275, 11.173], [4.252, 3.494, 16.256], [6.261, 6.733, 10.316], [2.385, 8.584, 9.324], [10.346, 3.455, 6.227], [1.143, 9.414, 5.538], [3.23, 1.858, 12.325], [9.425, 9.055, 11.214], [4.306, 6.373, 5.671], [8.108, 4.556, 6.726], [7.948, 8.412, 7.359], [8.141, 2.042, 5.474], [8.508, 7.805, 10.866], [7.771, 2.654, 9.336], [7.97, 5.282, 11.518], [1.239, 6.355, 9.932], [4.995, 5.884, 10.749], [8.178, 8.204, 5.738], [6.902, -0.009, 10.712], [1.36, 10.481, 7.943], [1.685, 6.778, 5.544], [1.439, 1.619, 10.45], [6.421, 9.559, 9.377], [2.28, 5.903, 12.39], [8.206, 0.493, 6.028], [6.148, 6.028, 7.475], [9.086, 4.114, 11.572], [6.993, 0.261, 7.123], [10.487, 4.848, 11.533], [0.543, 9.508, 13.686], [1.627, 2.932, 8.072], [8.802, 3.104, 6.551], [10.364, 9.356, 9.93], [5.395, 8.51, 7.056], [6.852, 3.969, 8.977], [8.938, 3.11, 10.324], [3.836, 6.698, 10.07], [9.749, 0.4, 6.542], [2.838, 5.842, 6.198], [2.363, 2.677, 9.53], [7.854, 6.453, 10.443], [5.718, 2.793, 16.572], [6.639, 9.308, 7.791], [1.596, 1.596, 5.852], [10.192, 3.115, 13.886], [2.412, 4.269, 5.912], [8.448, 10.334, 11.182], [6.855, 1.512, 10.037], [9.667, 7.594, 5.549], [8.064, 9.692, 5.033], [2.51, 6.927, 9.156], [0.899, 9.18, 8.793], [7.376, 5.182, 8.043], [8.382, 6.041, 8.962], [8.857, 3.281, 12.912], [3.818, 2.113, 9.347], [4.825, 6.366, 21.015], [4.495, 8.116, 22.826], [3.347, 9.866, 22.4], [7.304, 4.616, 22.78], [3.391, 3.588, 17.623], [9.748, 8.119, 22.823], [7.347, 9.87, 20.82], [9.978, 9.956, 14.776], [0.683, 1.116, 21.294], [10.643, 4.44, 14.637], [5.94, 4.616, 21.302], [0.811, 4.727, 19.198], [3.35, 2.866, 22.398], [2.052, 4.622, 22.776], [3.368, 2.569, 15.226], [7.353, 6.36, 20.818], [5.804, 1.094, 19.058], [8.637, 9.788, 19.068], [4.823, 2.866, 21.007], [4.821, 9.869, 21.016], [10.074, 6.37, 21.01], [2.05, 1.116, 22.766], [9.748, 4.622, 22.826], [1.611, 9.892, 18.44], [1.73, 8.632, 14.288], [8.603, 6.367, 22.403], [5.938, 1.118, 21.305], [9.746, 1.112, 22.822], [8.601, 2.867, 22.408], [0.435, 2.94, 17.173], [2.097, 2.87, 20.814], [1.735, 3.069, 18.575], [7.085, 6.306, 18.624], [7.353, 2.867, 20.822], [7.452, 0.473, 14.924], [10.073, 2.87, 21.018], [1.255, 1.185, 19.19], [9.099, 0.494, 16.234], [10.067, 9.866, 21.005], [7.306, 8.116, 22.772], [7.126, 2.645, 15.079], [2.097, 9.864, 20.813], [2.102, 6.366, 20.814], [7.136, 2.595, 18.68], [9.59, 4.209, 16.464], [4.492, 1.121, 22.826], [5.518, 9.793, 18.11], [3.35, 6.365, 22.401], [4.547, 4.862, 15.4], [6.021, 9.778, 14.162], [10.324, 6.43, 18.57], [8.696, 7.642, 18.803], [10.479, 6.101, 16.669], [1.786, 10.386, 16.51], [0.688, 4.62, 21.299], [10.104, 10.063, 17.748], [2.054, 8.118, 22.77], [6.471, 6.652, 16.803], [0.834, 8.122, 19.13], [8.601, 9.866, 22.402], [7.304, 1.121, 22.781], [3.216, 9.318, 15.76], [6.064, 8.174, 19.146], [4.494, 4.612, 22.821], [0.687, 8.12, 21.295], [5.936, 8.118, 21.302], [8.193, 2.349, 16.937], [3.555, 9.381, 17.998], [6.258, 4.497, 19.147], [8.522, 1.25, 19.266], [7.534, 9.999, 17.427], [6.012, 7.813, 14.254], [3.824, 10.448, 9.261], [5.072, 2.53, 11.218], [8.697, 5.027, 18.205], [5.234, 9.813, 16.091], [5.122, 6.624, 15.616], [3.491, 4.315, 13.403], [0.855, 2.615, 12.903], [4.066, 1.558, 13.919], [8.033, 6.718, 15.071], [7.922, 4.429, 15.265], [1.504, 6.317, 14.937], [4.018, 10.196, 13.978], [4.993, 4.696, 11.691], [3.092, 8.016, 12.662]]}, "run_times": ["melt and quench of 2 cells with the learned potential PET-MAD, 64 runs (158 atoms): 2,685 to 6,241 s each on 4 vCPUs (AMD EPYC, Intel Xeon).", "r²SCAN relaxation, 125 runs (158 atoms): 138 to 780 s each on 16 vCPUs (AMD EPYC, Intel Xeon).", "HSE06 single point, 4 runs (158 atoms): 514 to 1,085 s each on 16 vCPUs (AMD EPYC, Intel Xeon)."]}